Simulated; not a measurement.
{"formula": "InTaO4", "space_group": "P2/c", "property": "relaxed structure and ground state", "method": {"name": "PBE", "program": "VASP 6.6.1", "in_general": "The crystal is relaxed with density functional theory in VASP, a plane-wave PAW code, using PBE, a GGA functional, with spin. DFT starts from a learned potential's guess (PET-MAD or PET-OMat) where that lies near the starting structure, and from the starting structure too where the guess goes far. A few collinear magnetic orders are tried wherever a moment survives, and the relaxation keeps the starting symmetry unless such an order lowers it. All this is at 0 K, for perfectly ordered crystals, without zero-point energy, spin–orbit coupling, a Hubbard U or long-range dispersion forces. VASP gives the energies, forces and stresses, and our own optimiser moves the atoms and the cell, with the stress corrected for the finite cutoff."}, "values": {"volume_Å3_per_atom": 12.48, "density_g_per_cm3": 7.98, "formation_energy_eV_per_atom": -2.337, "band_gap_eV": 3.53, "least_direct_gap_eV": 3.72, "magnetic_order": "none"}, "structure": {"cell": {"a": 4.884, "b": 5.877, "c": 5.22, "beta": 91.35}, "sites": [["In", "2e", 0, 0.176, 0.25], ["Ta", "2f", 0.5, 0.6711, 0.25], ["O", "4g", 0.2406, 0.1225, 0.6002], ["O", "4g", 0.2869, 0.3963, 0.0637]], "relaxed_in": "PBE", "starting_structure": "a measured one from the Crystallography Open Database", "before_relaxation": {"space_group": "P2/c", "cell": {"a": 4.83, "b": 5.775, "c": 5.157, "beta": 91.43}, "sites": [["In", "2e", 0, 0.1784, 0.25], ["Ta", "2f", 0.5, 0.674, 0.25], ["O", "4g", 0.2398, 0.1191, 0.5986], ["O", "4g", 0.2848, 0.397, 0.0632]]}}, "measured": ["Measured at an unlisted temperature: a = 4.830 Å, b = 5.775 Å, c = 5.157 Å and β = 91.43° (Malingowski et al., Inorganic Chemistry, 2012; COD 4329321). The relaxed volume is 4.2% larger. In the measured cell, the relaxed fractional coordinates put every atom within 0.03 Å of its measured place."], "notes_on_the_results": {"notes": ["Relaxed InTaO₄: space group P2/c, 12 atoms in the primitive cell, 12.48 Å³ per atom, 7.98 g/cm³", "Neighbours: In has 6 O (2 at 2.16, 2 at 2.17 and 2 at 2.26 Å) [InO₆ octahedron, angles 78 to 106°]. Ta has 6 O (2 at 1.91, 2 at 2.00 and 2 at 2.14 Å) [TaO₆ octahedron, uneven bonds, angles 75 to 101°]. O1 has 1 Ta at 1.91 Å and 2 In at 2.17 and 2.26 Å. O2 has 2 Ta at 2.00 and 2.14 Å and 1 In at 2.16 Å. The shortest Ta–Ta distance is 3.30 Å, In–In 3.33 Å and In–Ta 3.64 Å.", "Formation energy: −2.337 eV per atom, from tetragonal In (space group I4/mmm), bcc Ta (space group Im-3m) and O₂ molecules.", "Magnetism: no moments survive from a start with parallel spins.", "Band gap (PBE): 3.53 eV, indirect, from a point near k = (0.34, 0, −0.27) to a point near k = (0.13, 0, 0.45). The least direct gap is 3.72 eV, at a point near k = (0.08, 0, 0.38). Here k is in the reciprocal axes of the conventional cell."]}, "run_times": {"this_calculation": ["VASP, PBE single point, 2 runs (12 atoms): 52 s (36 k-points, spin-polarised, light settings) and 1.9 min (150 k-points) on 16 vCPUs.", "The learned potential PET-OMat, finite-difference Hessian to precondition DFT's relaxation (12 atoms): 8 s on 4 vCPUs (Intel Xeon).", "VASP, PBE relaxation (12 atoms, 36 k-points, 3 steps): 97 s on 16 vCPUs (AMD EPYC).", "VASP, PBE single point with band energies (12 atoms, 60 k-points, bands at 206 k-points): 4.6 min on 16 vCPUs (AMD EPYC).", "Together these used 2.4 vCPU-hours."]}}